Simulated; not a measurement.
{"reaction": "GaCl2(OiPr) → GaCl(OiPr) + Cl", "what": "Loss of Cl from dichloro(isopropoxo)gallium as a radical, in the gas", "ligands": {"OiPr": "isopropoxo"}, "about": "Each species is calculated as one uncharged molecule in vacuum, in its lowest form found, whatever its form in a real solid, liquid or vapour. Molecules are chosen to fill series, and some have never been made.", "series": ["Loss of Cl from MCl2(OiPr) as a radical, in the gas", "Loss of X from Ga(OiPr)X2 as a radical, in the gas", "Loss of Cl from GaCl2Z as a radical, in the gas", "Loss of Cl from GaClₙ(OiPr)₃₋ₙ as a radical, in the gas"], "method": {"program": "The DFT code, in Gaussian basis sets, with all electrons and scalar relativity (X2C).", "structures": "Shapes, conformers and spins were searched with the learned potential OrbMol-v2. The lowest few of each spin were then relaxed in PBE0-D3(BJ), which also gave the harmonic vibrations. That used x2c-TZVPPall on C and H, and the energies' basis on other atoms.", "energies": "Single points on those structures, each with a search for lower electronic states, in x2c-TZVPPall (quadruple zeta from K on) with added diffuse functions, and with no counterpoise correction. Open shells are unrestricted, and so is a singlet where that lowers it. Each species has the spin that is lowest in ωB97M-V, which is the main method. ωB97M(2) is a double hybrid.", "CCSD(T)": "On restricted Hartree–Fock orbitals, in x2c-TZVPPall, plus MP2's change on going to x2c-QZVPPall with added diffuse functions. Hf to Hg instead have cc-pwCVTZ-PP and cc-pwCVQZ-PP, with core potentials. The valence is correlated, with any shells just under it, and the rest is frozen. It isn't extrapolated to a complete basis.", "thermal_terms": "An ideal gas at 1 bar, of rigid rotors with PBE0-D3(BJ)'s unscaled harmonic vibrations. The entropy of modes under about 100 cm⁻¹ is damped by Grimme's formula. Only one conformer counts, so entropies and free energies of floppy molecules are rough. All the methods share these terms, and the spin–orbit shift.", "charges_and_bond_orders": "Intrinsic charges and spin populations come from the DFT code's own form of intrinsic atomic orbitals, and bond orders are Wiberg–Mayer indices in similar orbitals.", "spin_orbit_coupling": "Only degenerate radicals' first-order lowering is counted, from their PBE0 orbitals, or for a free atom from the DFT code's built-in PBE atom."}, "check_against_measurements": "This reaction counts as unchecked, as the check had too few cases like it. On 36 measured main-group bond enthalpies (nearly all to H, halogens or alkyls, and none of them to Ga or In), ωB97M-V is off by a mean of 10 kJ/mol (3.1%), and passes the marks that were set beforehand.", "check_of_the_search": "Of 139 random reactions that were searched again, with 2.5 times the effort and other random starts, 0 of 263 species and 2 of 32 saddles came out over 4 kJ/mol lower. The largest fall in a barrier was 41 kJ/mol (13%). The reaction enthalpies moved by a mean of 0.1 kJ/mol (0.04%). That leaves out 1 whose repeat hadn't ended.", "products_less_reactants": {"enthalpy_at_298_K_kJ_per_mol": {"ωB97M-V": 409.5, "PBE0-D3(BJ)": 402.6, "r²SCAN-D4": 402.3, "ωB97M(2)": 413.0, "CCSD(T)": 412.9}, "agreement": "The 5 values agree on its sign. They span 11 kJ/mol, or 3% of ωB97M-V's.", "its_parts_kJ_per_mol": {"ωB97M-V electronic energy": 416.8, "spin–orbit shift": -3.7, "PBE0-D3(BJ) zero-point energy": -5.7, "heating to 298 K": 2.1}, "PBE0-D3(BJ)_entropy_at_298_K_J_per_mol_K": 131, "ωB97M-V_Gibbs_energy_at_1_bar_kJ_per_mol": {"298 K": 371, "500 K": 344, "700 K": 317}, "D3(BJ)_dispersion's_part_of_PBE0's_value_kJ_per_mol": 4.9}, "the_broken_bond_in_PBE0-D3(BJ)": {"ligand": "Cl", "distances_Å": {"Ga–Cl": 2.118}, "bond_order": 0.96, "relaxed_force_constant_N_per_m": 251, "ligand's_intrinsic_charge_e": -0.31, "ligand's_Bader_charge_e": -0.57, "electronic_energy_to_part_the_unrelaxed_fragments_kJ_per_mol": 415, "their_relaxation_afterwards_kJ_per_mol": {"the rest": -7, "the ligand": 0}}, "ceilings_on_the_rate": {"method": "A rough ceiling, as no path was searched: the equilibrium constant, times the rate at which the two products would rejoin if every collision of hard spheres 5 Å across did so, and at most kT/h. A barrier to rejoining, a change of spin or the need to line up makes the real rate lower, perhaps by powers of ten. It's the forward rate alone, in the high-pressure limit, so a small molecule at a reactor's pressure can be far slower, and a surface far faster. The rates aren't checked against measurements, and an error of 10 kJ/mol changes one 8-fold at 300 °C. The methods share their entropies, whose error can be tenfold too, and isn't in the spread.", "200 °C": {"log10_of_the_rate_per_s": {"ωB97M-V": -28.5, "PBE0-D3(BJ)": -27.7, "r²SCAN-D4": -27.7, "ωB97M(2)": -28.9, "CCSD(T)": -28.8}, "spread_across_methods_in_powers_of_ten": 1.2, "in_ωB97M-V": {"set_by": "the products' parting", "ΔH_kJ_per_mol": 410, "log10_of_the_prefactor_of_exp(−ΔH/RT)_per_s": 16.7}}, "300 °C": {"log10_of_the_rate_per_s": {"ωB97M-V": -20.6, "PBE0-D3(BJ)": -20.0, "r²SCAN-D4": -19.9, "ωB97M(2)": -20.9, "CCSD(T)": -20.9}, "spread_across_methods_in_powers_of_ten": 1.0, "in_ωB97M-V": {"set_by": "the products' parting", "ΔH_kJ_per_mol": 410, "log10_of_the_prefactor_of_exp(−ΔH/RT)_per_s": 16.7}}, "400 °C": {"log10_of_the_rate_per_s": {"ωB97M-V": -15.1, "PBE0-D3(BJ)": -14.5, "r²SCAN-D4": -14.5, "ωB97M(2)": -15.3, "CCSD(T)": -15.3}, "spread_across_methods_in_powers_of_ten": 0.8, "in_ωB97M-V": {"set_by": "the products' parting", "ΔH_kJ_per_mol": 410, "log10_of_the_prefactor_of_exp(−ΔH/RT)_per_s": 16.7}}}, "species": [{"species": "GaCl2(OiPr)", "name": "dichloro(isopropoxo)gallium", "formula": "C3H7Cl2GaO", "spin": "singlet", "starts_relaxed": {"by the learned potential": 32, "by DFT, until clearly higher": 2}, "in_PBE0-D3(BJ)": {"bonds_to_the_centre": [{"ligand": "Cl", "count": 1, "distances_Å": {"Ga–Cl": 2.118}, "bond_order": 0.96, "relaxed_force_constant_N_per_m": 251, "ligand's_intrinsic_charge_e": -0.31}, {"ligand": "Cl", "count": 1, "distances_Å": {"Ga–Cl": 2.103}, "bond_order": 1.01, "relaxed_force_constant_N_per_m": 269, "ligand's_intrinsic_charge_e": -0.28}, {"ligand": "OiPr", "count": 1, "distances_Å": {"Ga–O": 1.75}, "bond_order": 0.88, "relaxed_force_constant_N_per_m": 408, "ligand's_intrinsic_charge_e": -0.38}], "angles_degrees": {"Cl–Ga–Cl": [120], "Cl–Ga–O": [119, 121]}, "centre's_charge_e": {"intrinsic": 0.97, "Bader": 1.71}, "dipole_moment_D": 1.94, "highest_filled_level_eV": -8.43, "orbital_gap_eV": 6.84, "zero_point_energy_kJ_per_mol": 264.7, "entropy_at_298_K_J_per_mol_K": 423, "strongest_harmonic_infrared_bands_[cm⁻¹,km/mol]": [[459, 106], [690, 37], [1011, 132], [1146, 123], [3137, 55]], "atoms_Å": "Ga 0.000 0.000 0.000; Cl 0.639 -1.726 1.047; Cl -2.042 0.301 -0.400; C 3.184 2.416 -0.389; C 2.557 1.040 -0.355; C 3.093 0.135 -1.445; O 1.148 1.218 -0.511; H 2.771 3.046 0.399; H 4.264 2.348 -0.250; H 2.986 2.894 -1.350; H 2.763 0.579 0.620; H 4.174 0.014 -1.352; H 2.642 -0.859 -1.385; H 2.873 0.559 -2.427"}}, {"species": "GaCl(OiPr)", "name": "chloro(isopropoxo)gallium", "formula": "C3H7ClGaO", "spin": "doublet", "⟨S²⟩_in_ωB97M-V": 0.755, "starts_relaxed": {"by the learned potential": 32, "by DFT, until clearly higher": 3}, "in_PBE0-D3(BJ)": {"bonds_to_the_centre": [{"ligand": "Cl", "count": 1, "distances_Å": {"Ga–Cl": 2.162}, "bond_order": 1.03, "relaxed_force_constant_N_per_m": 202, "ligand's_intrinsic_charge_e": -0.31}, {"ligand": "OiPr", "count": 1, "distances_Å": {"Ga–O": 1.793}, "bond_order": 0.94, "relaxed_force_constant_N_per_m": 297, "ligand's_intrinsic_charge_e": -0.34}], "angles_degrees": {"Cl–Ga–O": [114]}, "centre's_charge_e": {"intrinsic": 0.65, "Bader": 1.14}, "centre's_intrinsic_spin_population": 0.66, "dipole_moment_D": 3.39, "highest_filled_level_eV": -6.52, "orbital_gap_eV": 2.99, "zero_point_energy_kJ_per_mol": 259.0, "entropy_at_298_K_J_per_mol_K": 389, "strongest_harmonic_infrared_bands_[cm⁻¹,km/mol]": [[382, 72], [1002, 62], [1154, 39], [1196, 80], [3112, 72]], "atoms_Å": "Ga 0.000 0.000 0.000; Cl -1.479 1.573 -0.122; C 0.761 -3.161 -0.830; C 0.047 -2.813 0.461; C 0.995 -2.751 1.642; O -0.697 -1.618 0.333; H 0.058 -3.180 -1.663; H 1.536 -2.417 -1.045; H 1.245 -4.138 -0.761; H -0.706 -3.587 0.661; H 0.456 -2.481 2.551; H 1.773 -2.001 1.463; H 1.487 -3.712 1.803"}}, {"species": "Cl", "name": "chlorine atom", "formula": "Cl", "smiles": "[Cl]", "spin": "doublet", "⟨S²⟩_in_ωB97M-V": 0.752}], "run_times": ["search over shapes, conformers and spins, with the learned potential OrbMol-v2, 2 runs (13 to 14 atoms): 46 to 83 s each on 4 vCPUs (AMD EPYC, Intel Xeon).", "PBE0-D3(BJ) relaxations and vibrations, in the DFT code (14 atoms): 171 s on 8 vCPUs (AMD EPYC).", "single points in four functionals, with PBE0's charges and bond orders, in the DFT code (14 atoms): 72 s on 8 vCPUs (AMD EPYC).", "PBE0-D3(BJ) relaxations and vibrations, in the DFT code, 2 runs (1 to 13 atoms): 5 to 335 s each on 4 vCPUs (AMD EPYC, Intel Xeon).", "single points in four functionals, with PBE0's charges and bond orders, in the DFT code, 2 runs (1 to 13 atoms): 7 to 119 s each on 4 vCPUs (AMD EPYC, Intel Xeon).", "CCSD(T) in a triple-zeta basis, and MP2 in a quadruple-zeta one, in the DFT code, 2 runs (13 to 14 atoms): 133 to 446 s each on 16 vCPUs (AMD EPYC).", "CCSD(T) in a triple-zeta basis, and MP2 in a quadruple-zeta one, in the DFT code (1 atoms): 4 s on 4 vCPUs (AMD EPYC).", "PBE0-D3(BJ) single points of the two unrelaxed fragments, in the DFT code (13 atoms): 8 s on 4 vCPUs (AMD EPYC)."]}